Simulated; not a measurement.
{"formula": "Mg4MnTe4S", "space_group": "I-4", "property": "piezoelectric response", "method": {"name": "r²SCAN+rVV10, from the Berry phases and stresses of strained cells, the Born charges and the vibrations at Γ, at 0 K, with those charges from Berry phases, and with the electronic permittivity in HSE06, in its magnetic order", "program": "dft", "known_error": "In our tests of r²SCAN on three crystals like wurtzite, d₃₃ was 2 to 20% from the measured one, and a soft crystal's coefficients, or those whose electrons' and atoms' parts largely cancel, can be much further off; none of those tests was on a magnet."}, "notes": ["The coefficients are the independent ones of one domain, in Voigt's notation, with x along a and y in the plane of a and b. e is for a held strain, and d for a free crystal. Both change sign in the inverted crystal.", "The values leave out spin–orbit coupling.", "The remaining notes are on the crystal's structure and ground state.", "Without a U, the gap in r²SCAN+rVV10 of a compound with moments on an open d shell can be several times too narrow.", "With spin–orbit coupling a gap in r²SCAN+rVV10 is usually too narrow, so it needn't be nearer the real one than the gap without.", "r²SCAN+rVV10 can choose the wrong magnetic order, or give one to a crystal that really has none."], "caution": "Some of these results are doubtful; see the notes after them.", "values": {"largest_longitudinal_e_C_per_m2": 0.18, "largest_longitudinal_d_pC_per_N": 4.5, "largest_shear_d_pC_per_N": 7.9, "size_of_hydrostatic_d_pC_per_N": 0.0, "largest_longitudinal_g_mV_m_per_N": 68.3, "largest_thickness_coupling_k2_percent": 0.7, "largest_shear_thickness_coupling_k2_percent": 1.9, "largest_clamped_film_e31f_C_per_m2": 0.17, "largest_harvesting_figure_GPa": 0.45, "e_C_per_m2": {"e14": 0.12, "e15": 0.1, "e31": 0.1, "e36": 0.12}, "d_pC_per_N": {"d14": 6.2, "d15": 4.8, "d31": 2.7, "d36": 5.8}, "elastic_constants_GPa": {"C11": 58.4, "C12": 33.6, "C13": 37.8, "C33": 54.3, "C44": 20.1, "C66": 16.0, "C16": 5.9}}, "structure": {"cell": {"a": 9.867, "c": 6.258}, "sites": [["Mg", "8g", 0.0913, 0.3147, 0.4736], ["Mn", "2a", 0, 0, 0], ["Te", "8g", 0.0997, 0.7963, 0.7529], ["S", "2c", 0, 0.5, 0.25]], "relaxed_in": "r²SCAN+rVV10", "starting_structure": "a calculated one, made by putting other elements into a structure from the Materials Project or the Crystallography Open Database and relaxing it with the learned potential PET-OMat"}, "ground_state": {"method": "r²SCAN+rVV10", "program": "dft", "energy_above_hull_meV_per_atom": 36, "magnetic_order": "antiferromagnetic"}, "notes_on_the_results": {"notes": ["Those differ slightly, which adds to the error of any difference between the runs, and can by itself fail a check.", "Perturbation theory here doesn't take r²SCAN with spin, so the electronic permittivity, on which k² and g rest in part, is HSE06's. The field's k-mesh was a little too coarse. So HSE06's response is corrected by half of the change that PBEsol+U shows from that mesh to a converged one, since HSE06's electronic permittivity changed by about that share in our tests. Uncorrected, the mean electronic permittivity is 4.87. In our tests HSE06's electronic permittivity was 5% below the measured one in MnO, and 7 to 25% below PBEsol+U's in four oxides.", "The longitudinal e is largest in size along (x, y, z) = (0.74, 0.36, 0.58), at +0.18 C/m². Of that, −0.52 comes from the electrons with the atoms held, and +0.70 from the atoms' shifts.", "A plate's most nearly longitudinal thickness vibration has a coupling k² of up to 0.7%, with the plate's normal along (x, y, z) = (0.74, 0.35, 0.58). Along it, the static permittivity with the cell held is 7.4, and the stiffness against stretching is 70 GPa. A shear thickness vibration's k² is up to 1.9%, with the normal along (x, y, z) = (0.23, 0.67, 0.71). Its motion is along (x, y, z) = (0.95, −0.33, −0.01), with an e of 0.16 C/m² in size and a stiffness at zero field of 20.2 GPa. The static permittivity along that normal is 7.4.", "In a film that its substrate holds in the plane, the transverse coefficient e₃₁,f, which is the charge on its faces for a stretch in the plane, is up to 0.17 C/m² in size, with the film's normal along (x, y, z) = (0.73, 0.35, 0.58). With that normal, e₃₁,f is −0.17 C/m² for any stretch in the plane. Of the −0.17, +0.48 comes from the electrons with the atoms held, and −0.65 from the atoms' shifts. The harvesting figure e₃₁,f²/ε is up to 0.45 GPa, with the normal along (x, y, z) = (0.73, 0.35, 0.58), where the film's relative permittivity is 7.4.", "In size, the largest longitudinal d is 4.5 pC/N, along (x, y, z) = (0.74, 0.35, 0.58). The largest voltage coefficient g of a plate with electrodes on its faces, which is d over the free crystal's permittivity, both along its normal, is 68.3 mV m/N, along (x, y, z) = (0.74, 0.35, 0.58). The largest shear coefficient of any cut is 7.9 pC/N in size, with the field along c, and the shear in the plane normal to the field. The crystal isn't polar, so an equal pressure on all sides gives no polarisation.", "The electrons' and the atoms' parts largely cancel, so e and the figures that follow from it are rough.", "For comparison, the crystal was relaxed again and calculated wholly in PBEsol, with a U of 3.9 eV on Mn, without dispersion forces. Its volume there is 0.5% larger. Its gap on the k-mesh is then 2.25 eV. That gives a largest longitudinal e of 0.17 C/m² and d of 4.8 pC/N. That relaxation, and any run in PBEsol with phonons or Berry phases, count in this record's times, but not in its values."]}, "run_times": {"this_property": ["r²SCAN+rVV10 finite-difference Γ-point phonons with their ground state (20 atoms, 24 k-points, spin-polarised): 3.6 min on 16 vCPUs (AMD EPYC).", "r²SCAN+rVV10 single point with Berry-phase polarisation, 22 runs (20 atoms, spin-polarised): from 34 s (36 k-points) to 6.2 min (45 k-points) on 4 vCPUs, summing to 42 min.", "HSE06 single point (20 atoms, 8 k-points, spin-polarised): 43 s on 16 vCPUs (AMD EPYC).", "HSE06 DFPT permittivity and Born charges with their ground state (20 atoms, 8 k-points, spin-polarised): 26 min on 32 vCPUs (AMD EPYC).", "PBEsol+U single point, 3 runs (20 atoms, spin-polarised): from 16 s (16 k-points) to 36 s (72 k-points) on 4 vCPUs, summing to 75 s.", "PBEsol+U single point with band energies, 4 runs (20 atoms, 72 k-points, spin-polarised): from 26 s (bands at 3 k-points) to 2.3 min (bands at 38 k-points) on 4 vCPUs, summing to 5.0 min.", "PBEsol+U DFPT permittivity and Born charges with their ground state (20 atoms, 8 k-points, spin-polarised): 17 min on 4 vCPUs (Intel Xeon Platinum 8259CL).", "PBEsol+U DFPT permittivity and Born charges with their ground state (20 atoms, 24 k-points, further k-points of its own for the field's response, spin-polarised): 92 s on 4 vCPUs (Intel Xeon 6975P-C).", "PBEsol+U relaxation (20 atoms, 16 k-points, spin-polarised, 4 steps): 36 s on 4 vCPUs (Intel Xeon 6975P-C).", "PBEsol+U DFPT Γ-point phonons, permittivity and Born charges with their ground state (20 atoms, 24 k-points, further k-points of its own for the field's response, spin-polarised): 14 min on 4 vCPUs (Intel Xeon Platinum 8488C).", "PBEsol+U single point with Berry-phase polarisation, 3 runs (20 atoms, 36 k-points, spin-polarised): 23 to 37 s each on 4 vCPUs, summing to 85 s.", "PBEsol+U single point with Berry-phase polarisation, 2 runs (20 atoms, 36 k-points, spin-polarised): 9 to 11 s each on 16 vCPUs (AMD EPYC).", "Together these used 20 vCPU-hours."]}}